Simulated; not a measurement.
{"formula": "UFe5Si3", "space_group": "P4/mmm", "property": "magnetic ground state among collinear orders", "method": {"name": "r²SCAN", "program": "dft", "known_error": "On compounds of Ce, Yb and the actinides in our tests, it told rightly whether a magnet has a net moment or is an antiferromagnet in 29 of 41, and gave moments to 30 of 43 that have no magnetic order."}, "notes": ["The moments are spins alone, and a site's is that within a sphere whose radius is about 0.4 of its atom's shortest bond.", "A label such as Fe1 counts that element's sites, in the structure's order.", "The values with spin–orbit coupling rest on a further run, with no atom moved and the spins started along c. All the others leave it out. A small change in an actinide's spin doesn't show that the coupling matters little.", "Moments that are too large can reverse the polarisation's sign, as they do in iron.", "r²SCAN puts the magnetic metals Cr, Fe and Co too low in energy beside many of their compounds, so one that has been made can seem unstable, most of all where that element is among its competing phases.", "A partly filled 5f shell has several states in r²SCAN, and a calculation can end in one that is up to 0.1 eV per atom above the lowest, with another gap and another ranking of the magnetic orders. In our tests, r²SCAN's volumes for metals with moments on uranium ran from 4% too small to 7% too large.", "The moments on uranium are the spins alone, without the orbital moment, which opposes the spin and is usually as large or larger. The real moments on uranium, and their order, may be quite different, and in many such metals they vanish.", "In our tests r²SCAN made most magnetic metals' net moments too large, a few by over half. A weak moment can be several times too large, and even a large one may not be real.", "DFT can miss strong correlation in the 5f bands of uranium, so the real states at the Fermi level may be quite different."], "caution": "Some of these results are doubtful; see the notes after them.", "values": {"magnetic_order": "ferrimagnetic", "kind_of_order_is_decided_in_this_method": true, "net_moment_μB_per_formula_unit": 8.38, "magnetisation_T": 0.8, "site_moments_μB": {"U": -2.28, "Fe1": 2.63, "Fe2": 2.27, "Si1": -0.12, "Si2": -0.03}, "spin_polarisation_at_fermi_level_percent": -29, "with_spin_orbit": {"sizes_of_spin_moments_μB": {"U": 2.13, "Fe": {"from": 2.22, "to": 2.62}}, "net_spin_moment_μB_per_formula_unit": 8.31}, "without_it_on_the_same_k_points": {"sizes_of_spin_moments_μB": {"U": 2.29, "Fe": {"from": 2.23, "to": 2.62}}, "net_spin_moment_μB_per_formula_unit": 8.17}, "list_of_orders": [{"order": "the ground state's order (spins opposed in none of the Fe1–Fe2 pairs at 2.46 Å, none of the Fe2–Fe2 pairs at 2.93 Å and all of the Fe2–U pairs at 3.14 Å)", "energy_meV_per_magnetic_atom": 0}, {"order": "spins opposed in half of the Fe1–Fe2 pairs at 2.46 Å, all of the Fe2–Fe2 pairs at 2.93 Å and all of the Fe2–U pairs at 3.14 Å", "energy_meV_per_magnetic_atom": 39}, {"order": "spins opposed in 1/4 of the Fe1–Fe2 pairs at 2.46 Å, none of the Fe2–Fe2 pairs at 2.93 Å and 3/4 of the Fe2–U pairs at 3.14 Å", "energy_meV_per_magnetic_atom": 65}, {"order": "spins opposed in all of the Fe1–Fe2 pairs at 2.46 Å, none of the Fe2–Fe2 pairs at 2.93 Å and all of the Fe2–U pairs at 3.14 Å", "energy_meV_per_magnetic_atom": 191}]}, "structure": {"cell": {"a": 3.948, "c": 7.805}, "sites": [["U", "1a", 0, 0, 0], ["Fe", "1d", 0.5, 0.5, 0.5], ["Fe", "4i", 0, 0.5, 0.3124], ["Si", "1b", 0, 0, 0.5], ["Si", "2h", 0.5, 0.5, 0.1517]], "relaxed_in": "r²SCAN", "starting_structure": "a calculated one from the Materials Project"}, "ground_state": {"method": "r²SCAN", "program": "dft", "energy_above_hull_meV_per_atom": 18}, "notes_on_the_results": {"notes": ["By their coarse meshes of k-points, the list's energies can be several meV off.", "The polarisation is averaged over about 0.1 eV, and is negative since it favours the minority spin.", "Spins are parallel out to 2.93 Å, and opposed in all of the Fe2–U pairs at 3.14 Å and in none of the Fe1–Fe1 pairs at 3.95 Å.", "This is the lowest state found from 34 collinear starts. The list's distances and energies, per U or Fe atom, are from rougher runs with fewer k-points, on one structure close to the final one. With the two compared states relaxed and with the full k-points, this state lies 74 meV per U or Fe atom below parallel spins. The list leaves out further states.", "This order's structure is far from that of the state with which it's compared, and no relaxation from it ended with parallel spins, so their difference needn't be a coupling of the spins."]}}